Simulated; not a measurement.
{"formula": "Ba2ZrW2N6", "space_group": "R-3m", "property": "electric field gradients and quadrupole couplings", "method": {"name": "r²SCAN", "program": "dft", "known_error": "In our tests on 74 crystals, 83 quadrupole couplings of various elements lay typically 10% from the measured ones, and within 25% four times in five, though small ones can be far off."}, "notes": ["The gradients are for atoms at rest. Vzz is the tensor's principal value of largest size. A coupling is the size of eQVzz/h, for the isotope's tabulated quadrupole moment Q (Stone, IAEA, INDC(NDS)-0833, 2021).", "Spin–orbit coupling is left out, which can move the gradients at and beside W. In our tests it moved some heavy elements' by next to nothing, and Bi's in Bi₂Se₃ by over half.", "We haven't compared a gradient at W with measurement, so the known error doesn't cover it.", "The remaining notes are on the crystal's structure and ground state.", "The gap in r²SCAN is typically 20 to 30% too narrow, by our tests."], "values": {"sites": {"Ba": {"Vzz_1e21_V_per_m2": 8.89, "asymmetry": 0.0, "isotope": "137Ba", "quadrupole_coupling_size_MHz": 50.7, "highest_NQR_line_MHz": 25.4}, "Zr": {"Vzz_1e21_V_per_m2": -3.79, "asymmetry": 0.0, "isotope": "91Zr", "quadrupole_coupling_size_MHz": 16.1, "highest_NQR_line_MHz": 4.84}, "W": {"Vzz_1e21_V_per_m2": 51.1, "asymmetry": 0.0}, "N": {"Vzz_1e21_V_per_m2": 5.18, "asymmetry": 0.71, "Vzz_axis": "at 79° to its shortest bond (to W)", "isotope": "14N", "quadrupole_coupling_size_MHz": 2.56, "highest_NQR_line_MHz": 2.37}}}, "structure": {"cell": {"a": 6.132, "c": 18.207}, "sites": [["Ba", "6c", 0, 0, 0.2268], ["Zr", "3a", 0, 0, 0], ["W", "6c", 0, 0, 0.4266], ["N", "18h", 0.1653, 0.8347, 0.0726]], "relaxed_in": "r²SCAN", "starting_structure": "a calculated one from the Alexandria database"}, "ground_state": {"method": "r²SCAN", "program": "dft", "energy_above_hull_meV_per_atom": 39, "magnetic_order": "none"}, "notes_on_the_results": {"notes": ["By Löwdin's projections, N's p orbital along the axis of Vzz holds 1.27 electrons, and the two across it 1.44 each on average. These counts move charge from anions to cations, so they compare only between sites with like neighbours, and to about 0.03 electron. In our tests an imbalance of under 0.2 electron followed the gradient poorly."]}, "run_times": {"this_property": ["r²SCAN single point with electric field gradients (11 atoms, 200 k-points): 10 s on 4 vCPUs (AMD EPYC).", "r²SCAN single point (11 atoms, 200 k-points): 14 s on 4 vCPUs (AMD EPYC).", "Together these used 96 vCPU-seconds."]}}